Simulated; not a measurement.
{"formula": "ZnMn4O8", "space_group": "R-3m", "property": "Bader charges", "method": {"name": "r²SCAN+U (U = 1.7 eV on Mn), with Bader's analysis of the density", "program": "our DFT code", "known_error": "In our tests on over 100 crystals, our DFT code's and VASP's mean charges of an element differed by 0.01 e in the median, and by about 0.3 e at most, in perchlorates, where our DFT code's match a calculation with all the electrons."}, "notes": ["Sites are numbered by element in the order of the structure's list, and are given only where an element's atoms differ by 0.05 e or more.", "A Bader charge is not an oxidation state: in a salt it's usually smaller, and in an alloy it also counts how the atoms share the space.", "Our own script averages the atoms' charges, and gives any maximum of the density on a bond between two like atoms of a non-metal or metalloid to those atoms.", "The remaining notes are on the crystal's structure and ground state.", "In our tests on oxides, the gap in r²SCAN with a U missed measured ones by 0.5 eV on average, and was about as often too wide as too narrow.", "r²SCAN+U can choose the wrong magnetic order, or give one to a crystal that really has none."], "caution": "The crystal's structure or ground state is in some doubt; see the notes after the results.", "values": {"mean_charges_e": {"Zn": 1.41, "Mn": 1.87, "O": -1.11}, "charges_of_unlike_sites_e": {"Mn1": 1.57, "Mn2": 1.96, "O1": -1.01, "O2": -1.14}, "mean_basin_volumes_Å3": {"Zn": 9.3, "Mn": 7.5, "O": 13.5}}, "structure": {"cell": {"a": 5.863, "c": 14.855}, "sites": [["Zn", "3a", 0, 0, 0], ["Mn", "3b", 0, 0, 0.5], ["Mn", "9d", 0.5, 0, 0.5], ["O", "6c", 0, 0, 0.2316], ["O", "18h", 0.1503, 0.8497, 0.098]], "relaxed_in": "r²SCAN+U (U = 1.7 eV on Mn)", "starting_structure": "a calculated one from the Alexandria database"}, "ground_state": {"method": "r²SCAN+U", "program": "our DFT code", "energy_above_hull_meV_per_atom": 102, "magnetic_order": "antiferromagnetic", "kind_of_order_is_decided_in_this_method": false}, "notes_on_the_results": {"notes": ["The remaining notes are on the crystal's structure and ground state.", "Learned potentials relaxed some other structures of this formula and put them higher, and DFT didn't calculate them, so one may still be lower.", "The magnetic order is undecided, since the lowest states are too close to rank with confidence.", "The gap depends on the order: in r²SCAN+U and on the same k-points, another state, with a net moment of 4.0 μB per formula unit, has no gap."]}, "run_times": {"this_property": ["Our DFT code, r²SCAN+U single point with Bader charges (26 atoms, 392 k-points, spin-polarised): 56 s on 16 vCPUs (AMD EPYC)."]}}